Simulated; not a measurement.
{"series": "Guests on Bi's site in Bi2Te3 (R-3m)", "what_changes": "the guest", "about": "These values are gathered from the members' own records, and the series may have further members that aren't given here. A pair of members is compared in the methods that have both. The methods disagree on it if two put it in opposite orders, each by more than any stated margin, and it's otherwise too close to tell if one is within that margin. Signs are counted likewise. A percentage is null where the mean size is within the margin. Agreement between methods doesn't show that they're right.", "quantities": [{"quantity": "the donor level, at which it stops being positive, in eV below the conduction-band bottom", "methods_and_checks": ["Each member is one guest atom in a supercell at one k-point, corrected for the cell's size, and usually by a larger cell in r²SCAN, which in narrow gaps has four. With VASP its structures were searched for in PBEsol and relaxed in r²SCAN, with rVV10 where that is named. The hybrids HSE06 and DD-RSH-CAM, in our DFT code, start mainly from those and from each other's, and r²SCAN's levels are set against HSE06's band edges, so the three aren't independent. Spin–orbit coupling is left out. Where an element has several sites, members may be on different ones. A value that isn't settled is left out, and the members' own records have further doubts. On 104 measured levels r²SCAN was 14% of the gap off on average, which passed our mark. It missed on 3d metals on a site and in Ge. On 105 measured levels HSE06 was 13% of the gap off on average, which passed our mark. It missed on 3d metals on a site, on interstitials and in Ge. On 98 measured levels DD-RSH-CAM was 16% of the gap off on average, which passed our mark. It missed on 3d metals on a site, on interstitials, in Ge, on single acceptors, on interstitial hydrogen and on 3d metals. The tests of the method as it's run here weren't blind: the calculation, and our rules for which values count, were refined after results on those cases had been seen, though nothing was fitted to them. In earlier blind tests against measurement, all three passed our mark on hydrogen and missed it on single donors, and r²SCAN passed it on 3d metals and missed it on single acceptors. A level in the gap is never negative, so the tally of signs says nothing here."], "members": [{"member": "Li", "note": "None is counted, though there may be one, in r²SCAN+rVV10 and DD-RSH-CAM. It isn't settled in HSE06."}, {"member": "Be", "note": "None was found in each method."}, {"member": "B", "note": "None is counted, though there may be one, in each method."}, {"member": "C", "note": "None was found in r²SCAN+rVV10 and DD-RSH-CAM.", "HSE06": 0.8}, {"member": "Na", "note": "None is counted, though there may be one, in each method."}, {"member": "Mg", "note": "None was found in each method."}, {"member": "Al", "note": "None is counted, though there may be one, in each method."}, {"member": "Si", "note": "It is (+1/−1) in each method.", "r²SCAN+rVV10": 0.52, "HSE06": 0.47, "DD-RSH-CAM": 0.48}, {"member": "P", "note": "None was found in each method."}, {"member": "K", "note": "None is counted, though there may be one, in each method."}, {"member": "Ca", "note": "None was found in each method."}, {"member": "Sc", "note": "None was found in each method."}, {"member": "Ti", "note": "None was found in DD-RSH-CAM.", "r²SCAN+rVV10": 0.32, "HSE06": 0.67}, {"member": "V", "note": "None was found in r²SCAN+rVV10 and HSE06. None is counted, though there may be one, in DD-RSH-CAM."}, {"member": "Cr", "note": "None was found in each method."}, {"member": "Mn", "note": "None is counted, though there may be one, in each method."}, {"member": "Fe", "note": "None was found in r²SCAN+rVV10 and HSE06. None is counted, though there may be one, in DD-RSH-CAM."}, {"member": "Co", "note": "None is counted, though there may be one, in each method."}, {"member": "Ni", "note": "None is counted, though there may be one, in HSE06 and DD-RSH-CAM.", "r²SCAN+rVV10": 0.8}, {"member": "Cu", "note": "None is counted, though there may be one, in each method."}, {"member": "Zn", "note": "None was found in each method."}, {"member": "Ga", "note": "None is counted, though there may be one, in each method."}, {"member": "Ge", "note": "It is (+1/−1) in HSE06. None was found in r²SCAN+rVV10 and DD-RSH-CAM.", "HSE06": 0.82}, {"member": "As", "note": "None was found in each method."}, {"member": "Sr", "note": "None was found in each method."}, {"member": "Y", "note": "None was found in each method."}, {"member": "Zr", "note": "A hydrogen-like model gives it in each method.", "r²SCAN+rVV10": 0.0, "HSE06": 0.0, "DD-RSH-CAM": 0.0}, {"member": "Nb", "r²SCAN+rVV10": 0.36, "HSE06": 0.47, "DD-RSH-CAM": 0.44}, {"member": "Mo", "note": "None was found in HSE06 and DD-RSH-CAM. None is counted, though there may be one, in r²SCAN+rVV10."}, {"member": "Ru", "note": "None was found in HSE06 and DD-RSH-CAM.", "r²SCAN+rVV10": 0.71}, {"member": "Rh", "note": "None was found in each method."}, {"member": "Pd", "note": "It isn't settled in r²SCAN+rVV10.", "HSE06": 0.58, "DD-RSH-CAM": 0.6}, {"member": "Ag", "note": "None is counted, though there may be one, in r²SCAN+rVV10 and DD-RSH-CAM. It isn't settled in HSE06."}, {"member": "Cd", "note": "None was found in each method."}, {"member": "In", "note": "None is counted, though there may be one, in each method."}, {"member": "Sn", "note": "None is counted, though there may be one, in each method."}, {"member": "Sb", "note": "None was found in each method."}, {"member": "Ba", "note": "It is (+1/−1) in HSE06. None was found in r²SCAN+rVV10 and DD-RSH-CAM.", "HSE06": 0.83}, {"member": "La", "note": "None was found in each method."}, {"member": "Ce", "note": "None is counted, though there may be one, in each method."}, {"member": "Gd", "note": "None was found in each method. Its 4f electrons are held in the core."}, {"member": "Er", "note": "None was found in each method. Its 4f electrons are held in the core."}, {"member": "Hf", "note": "A hydrogen-like model gives it in each method.", "r²SCAN+rVV10": 0.0, "HSE06": 0.0, "DD-RSH-CAM": 0.0}, {"member": "Ta", "r²SCAN+rVV10": 0.09, "HSE06": 0.12, "DD-RSH-CAM": 0.11}, {"member": "W", "r²SCAN+rVV10": 0.57, "HSE06": 0.69, "DD-RSH-CAM": 0.66}, {"member": "Re", "r²SCAN+rVV10": 0.14, "HSE06": 0.17, "DD-RSH-CAM": 0.09}, {"member": "Ir", "note": "None was found in each method."}, {"member": "Pt", "note": "It is (+1/−1) in HSE06 and DD-RSH-CAM.", "r²SCAN+rVV10": 0.22, "HSE06": 0.23, "DD-RSH-CAM": 0.25}, {"member": "Pb", "note": "None was found in each method."}], "agreement": {"margin": 0.05, "all methods": {"on_each_member's_sign": {"agree": 8, "disagree": 0, "too_close_to_tell": 2}, "on_each_pair's_order": {"agree": 37, "disagree": 1, "too_close_to_tell": 6}}, "r²SCAN+rVV10 against HSE06": {"on_each_member's_sign": {"agree": 7, "disagree": 0, "too_close_to_tell": 2}, "on_each_pair's_order": {"agree": 29, "disagree": 1, "too_close_to_tell": 6}, "mean_difference": -0.0667, "mean_absolute_difference_as_percent_of_the_mean_size": 24.8, "mean_absolute_difference_in_changes_between_members_as_percent_of_their_mean_size": 38.1}, "DD-RSH-CAM against HSE06": {"on_each_member's_sign": {"agree": 7, "disagree": 0, "too_close_to_tell": 2}, "on_each_pair's_order": {"agree": 33, "disagree": 0, "too_close_to_tell": 3}, "mean_difference": -0.0111, "mean_absolute_difference_as_percent_of_the_mean_size": 7.3, "mean_absolute_difference_in_changes_between_members_as_percent_of_their_mean_size": 11.6}}}, {"quantity": "the acceptor level, at which it turns negative, in eV above the valence-band top", "methods_and_checks": ["Each member is one guest atom in a supercell at one k-point, corrected for the cell's size, and usually by a larger cell in r²SCAN, which in narrow gaps has four. With VASP its structures were searched for in PBEsol and relaxed in r²SCAN, with rVV10 where that is named. The hybrids HSE06 and DD-RSH-CAM, in our DFT code, start mainly from those and from each other's, and r²SCAN's levels are set against HSE06's band edges, so the three aren't independent. Spin–orbit coupling is left out. Where an element has several sites, members may be on different ones. A value that isn't settled is left out, and the members' own records have further doubts. On 104 measured levels r²SCAN was 14% of the gap off on average, which passed our mark. It missed on 3d metals on a site and in Ge. On 105 measured levels HSE06 was 13% of the gap off on average, which passed our mark. It missed on 3d metals on a site, on interstitials and in Ge. On 98 measured levels DD-RSH-CAM was 16% of the gap off on average, which passed our mark. It missed on 3d metals on a site, on interstitials, in Ge, on single acceptors, on interstitial hydrogen and on 3d metals. The tests of the method as it's run here weren't blind: the calculation, and our rules for which values count, were refined after results on those cases had been seen, though nothing was fitted to them. In earlier blind tests against measurement, all three passed our mark on hydrogen and missed it on single donors, and r²SCAN passed it on 3d metals and missed it on single acceptors. A level in the gap is never negative, so the tally of signs says nothing here."], "members": [{"member": "Li", "note": "A hydrogen-like model gives it in r²SCAN+rVV10 and DD-RSH-CAM. It isn't settled in HSE06.", "r²SCAN+rVV10": 0.0, "DD-RSH-CAM": 0.0}, {"member": "Be", "note": "A hydrogen-like model gives it in each method.", "r²SCAN+rVV10": 0.0, "HSE06": 0.0, "DD-RSH-CAM": 0.0}, {"member": "B", "note": "None is counted, though there may be one, in each method."}, {"member": "C", "r²SCAN+rVV10": 0.67, "HSE06": 0.75, "DD-RSH-CAM": 0.55}, {"member": "Na", "note": "A hydrogen-like model gives it in each method.", "r²SCAN+rVV10": 0.0, "HSE06": 0.0, "DD-RSH-CAM": 0.0}, {"member": "Mg", "note": "A hydrogen-like model gives it in each method.", "r²SCAN+rVV10": 0.0, "HSE06": 0.0, "DD-RSH-CAM": 0.0}, {"member": "Al", "note": "None is counted, though there may be one, in each method."}, {"member": "Si", "note": "It is (+1/−1) in each method.", "r²SCAN+rVV10": 0.33, "HSE06": 0.39, "DD-RSH-CAM": 0.22}, {"member": "P", "note": "None was found in each method."}, {"member": "K", "note": "It is (0/−2) in r²SCAN+rVV10 and HSE06. A hydrogen-like model gives it in DD-RSH-CAM.", "r²SCAN+rVV10": 0.04, "HSE06": 0.11, "DD-RSH-CAM": 0.0}, {"member": "Ca", "note": "A hydrogen-like model gives it in each method.", "r²SCAN+rVV10": 0.0, "HSE06": 0.0, "DD-RSH-CAM": 0.0}, {"member": "Sc", "note": "None was found in each method."}, {"member": "Ti", "note": "None was found in r²SCAN+rVV10 and HSE06.", "DD-RSH-CAM": 0.65}, {"member": "V", "note": "It isn't settled in DD-RSH-CAM.", "r²SCAN+rVV10": 0.31, "HSE06": 0.16}, {"member": "Cr", "r²SCAN+rVV10": 0.81, "HSE06": 0.6, "DD-RSH-CAM": 0.15}, {"member": "Mn", "note": "It isn't settled in HSE06 and DD-RSH-CAM.", "r²SCAN+rVV10": 0.07}, {"member": "Fe", "note": "It isn't settled in DD-RSH-CAM.", "r²SCAN+rVV10": 0.38, "HSE06": 0.0}, {"member": "Co", "note": "It isn't settled in HSE06 and DD-RSH-CAM.", "r²SCAN+rVV10": 0.21}, {"member": "Ni", "note": "It isn't settled in HSE06 and DD-RSH-CAM.", "r²SCAN+rVV10": 0.11}, {"member": "Cu", "note": "A hydrogen-like model gives it in each method.", "r²SCAN+rVV10": 0.0, "HSE06": 0.0, "DD-RSH-CAM": 0.0}, {"member": "Zn", "note": "A hydrogen-like model gives it in each method.", "r²SCAN+rVV10": 0.0, "HSE06": 0.0, "DD-RSH-CAM": 0.0}, {"member": "Ga", "note": "It is (0/−2) in each method.", "r²SCAN+rVV10": 0.68, "HSE06": 0.71, "DD-RSH-CAM": 0.58}, {"member": "Ge", "note": "It is (+1/−1) in HSE06. A hydrogen-like model gives it in r²SCAN+rVV10 and DD-RSH-CAM.", "r²SCAN+rVV10": 0.0, "HSE06": 0.05, "DD-RSH-CAM": 0.0}, {"member": "As", "note": "None was found in each method."}, {"member": "Sr", "note": "A hydrogen-like model gives it in each method.", "r²SCAN+rVV10": 0.0, "HSE06": 0.0, "DD-RSH-CAM": 0.0}, {"member": "Y", "note": "None was found in each method."}, {"member": "Zr", "note": "None is counted, though there may be one, in each method."}, {"member": "Nb", "r²SCAN+rVV10": 0.79, "HSE06": 0.81, "DD-RSH-CAM": 0.66}, {"member": "Mo", "note": "None was found in HSE06 and DD-RSH-CAM. None is counted, though there may be one, in r²SCAN+rVV10."}, {"member": "Ru", "r²SCAN+rVV10": 0.35, "HSE06": 0.33, "DD-RSH-CAM": 0.25}, {"member": "Rh", "note": "None was found in each method."}, {"member": "Pd", "r²SCAN+rVV10": 0.51, "HSE06": 0.39, "DD-RSH-CAM": 0.23}, {"member": "Ag", "note": "A hydrogen-like model gives it in DD-RSH-CAM. It isn't settled in r²SCAN+rVV10 and HSE06.", "DD-RSH-CAM": 0.0}, {"member": "Cd", "note": "A hydrogen-like model gives it in each method.", "r²SCAN+rVV10": 0.0, "HSE06": 0.0, "DD-RSH-CAM": 0.0}, {"member": "In", "r²SCAN+rVV10": 0.81, "HSE06": 0.84, "DD-RSH-CAM": 0.69}, {"member": "Sn", "note": "A spread carrier makes it less sure in HSE06 and DD-RSH-CAM.", "r²SCAN+rVV10": 0.08, "HSE06": 0.21, "DD-RSH-CAM": 0.12}, {"member": "Sb", "note": "None was found in each method."}, {"member": "Ba", "note": "It is (+1/−1) in HSE06. A hydrogen-like model gives it in r²SCAN+rVV10 and DD-RSH-CAM.", "r²SCAN+rVV10": 0.0, "HSE06": 0.03, "DD-RSH-CAM": 0.0}, {"member": "La", "note": "None was found in each method."}, {"member": "Ce", "note": "None is counted, though there may be one, in each method."}, {"member": "Gd", "note": "None was found in each method. Its 4f electrons are held in the core."}, {"member": "Er", "note": "None was found in each method. Its 4f electrons are held in the core."}, {"member": "Hf", "note": "None is counted, though there may be one, in each method."}, {"member": "Ta", "note": "None was found in HSE06 and DD-RSH-CAM. None is counted, though there may be one, in r²SCAN+rVV10."}, {"member": "W", "note": "None was found in r²SCAN+rVV10 and DD-RSH-CAM. None is counted, though there may be one, in HSE06."}, {"member": "Re", "note": "None was found in each method."}, {"member": "Ir", "note": "None was found in each method."}, {"member": "Pt", "note": "It is (+1/−1) in HSE06 and DD-RSH-CAM.", "r²SCAN+rVV10": 0.72, "HSE06": 0.64, "DD-RSH-CAM": 0.45}, {"member": "Pb", "note": "A hydrogen-like model gives it in each method.", "r²SCAN+rVV10": 0.0, "HSE06": 0.0, "DD-RSH-CAM": 0.0}], "agreement": {"margin": 0.05, "all methods": {"on_each_member's_sign": {"agree": 11, "disagree": 0, "too_close_to_tell": 14}, "on_each_pair's_order": {"agree": 183, "disagree": 9, "too_close_to_tell": 106}}, "DD-RSH-CAM against r²SCAN+rVV10": {"on_each_member's_sign": {"agree": 10, "disagree": 0, "too_close_to_tell": 13}, "on_each_pair's_order": {"agree": 158, "disagree": 6, "too_close_to_tell": 89}, "mean_difference": -0.0822, "mean_absolute_difference_as_percent_of_the_mean_size": 34.0, "mean_absolute_difference_in_changes_between_members_as_percent_of_their_mean_size": 38.5}, "HSE06 against r²SCAN+rVV10": {"on_each_member's_sign": {"agree": 11, "disagree": 0, "too_close_to_tell": 13}, "on_each_pair's_order": {"agree": 178, "disagree": 5, "too_close_to_tell": 93}, "mean_difference": -0.0192, "mean_absolute_difference_as_percent_of_the_mean_size": 22.5, "mean_absolute_difference_in_changes_between_members_as_percent_of_their_mean_size": 29.6}}}, {"quantity": "formation energy from the elements at 0 K, with the Fermi level in mid-gap, in eV", "methods_and_checks": ["The guest comes from its element at 0 K, and any atom that it replaces returns to its own, so no compound limits their chemical potentials. The Fermi level is in the middle of HSE06's gap, and each method has its own lowest charge there. The elements have r²SCAN's structures and magnetic orders in each method, but for weak moments and moves worth under 0.05 eV, and any change that r²SCAN found in a larger supercell is added in each. Unless it's noted otherwise, the r²SCAN and rev-vdW-DF2 values are VASP's, shifted by our DFT code's difference from it on single points in r²SCAN. The HSE06 value comes from the same code and supercells as its levels, with no dispersion forces. The rev-vdW-DF2 value comes from single points in VASP on r²SCAN's structures and spins, at each charge within 0.5 eV of the lowest in r²SCAN. HSE06's and rev-vdW-DF2's formation energies haven't been checked against measurements."], "members": [{"member": "Li", "r²SCAN+rVV10": -0.75, "rev-vdW-DF2": -0.57}, {"member": "Be", "r²SCAN+rVV10": 0.61, "HSE06": 0.5, "rev-vdW-DF2": 0.74}, {"member": "B", "r²SCAN+rVV10": 2.34, "HSE06": 2.27, "rev-vdW-DF2": 2.42}, {"member": "C", "r²SCAN+rVV10": 4.8, "HSE06": 4.83, "rev-vdW-DF2": 4.69}, {"member": "Na", "r²SCAN+rVV10": -0.81, "HSE06": -0.78, "rev-vdW-DF2": -0.5}, {"member": "Mg", "r²SCAN+rVV10": -1.18, "HSE06": -1.24, "rev-vdW-DF2": -0.95}, {"member": "Al", "r²SCAN+rVV10": -0.16, "HSE06": -0.32, "rev-vdW-DF2": -0.09}, {"member": "Si", "r²SCAN+rVV10": 1.3, "HSE06": 1.23, "rev-vdW-DF2": 1.08}, {"member": "P", "r²SCAN+rVV10": 1.34, "HSE06": 1.31, "rev-vdW-DF2": 1.15}, {"member": "K", "r²SCAN+rVV10": -0.81, "HSE06": -0.68, "rev-vdW-DF2": -0.54}, {"member": "Ca", "r²SCAN+rVV10": -2.82, "HSE06": -2.76, "rev-vdW-DF2": -2.43}, {"member": "Sc", "note": "HSE06's value rests on elemental Sc, and a hybrid is poorly suited to a metal with partly filled d bands.", "r²SCAN+rVV10": -2.75, "HSE06": -2.92, "rev-vdW-DF2": -2.29}, {"member": "Ti", "note": "The charge in mid-gap is +1 in r²SCAN+rVV10, 0 in HSE06, +1 in rev-vdW-DF2. HSE06's value rests on elemental Ti, and a hybrid is poorly suited to a metal with partly filled d bands.", "r²SCAN+rVV10": -1.08, "HSE06": -1.44, "rev-vdW-DF2": -0.75}, {"member": "V", "note": "The charge in mid-gap is −1 in r²SCAN+rVV10, −1 in HSE06, 0 in rev-vdW-DF2. HSE06's value rests on elemental V, and a hybrid is poorly suited to a metal with partly filled d bands.", "r²SCAN+rVV10": -0.23, "HSE06": -1.21, "rev-vdW-DF2": 0.57}, {"member": "Cr", "note": "HSE06's value rests on elemental Cr, and a hybrid is poorly suited to a magnetic metal.", "r²SCAN+rVV10": 0.01, "HSE06": -0.33, "rev-vdW-DF2": 0.6}, {"member": "Mn", "r²SCAN+rVV10": -0.32, "rev-vdW-DF2": 0.57}, {"member": "Fe", "note": "The charge in mid-gap is −1 in r²SCAN+rVV10, −1 in HSE06, 0 in rev-vdW-DF2. HSE06's value rests on elemental Fe, and a hybrid is poorly suited to a magnetic metal.", "r²SCAN+rVV10": 1.22, "HSE06": 0.17, "rev-vdW-DF2": 1.6}, {"member": "Co", "note": "The charge in mid-gap is −1 in r²SCAN+rVV10, 0 in rev-vdW-DF2.", "r²SCAN+rVV10": 1.38, "rev-vdW-DF2": 1.5}, {"member": "Ni", "r²SCAN+rVV10": 1.15, "rev-vdW-DF2": 1.5}, {"member": "Cu", "r²SCAN+rVV10": 1.1, "HSE06": 0.67, "rev-vdW-DF2": 1.15}, {"member": "Zn", "r²SCAN+rVV10": 0.17, "HSE06": -0.07, "rev-vdW-DF2": 0.29}, {"member": "Ga", "r²SCAN+rVV10": 0.35, "HSE06": 0.19, "rev-vdW-DF2": 0.41}, {"member": "Ge", "r²SCAN+rVV10": 0.67, "HSE06": 0.59, "rev-vdW-DF2": 0.41}, {"member": "As", "r²SCAN+rVV10": 0.85, "HSE06": 0.83, "rev-vdW-DF2": 0.63}, {"member": "Sr", "r²SCAN+rVV10": -2.86, "HSE06": -2.79, "rev-vdW-DF2": -2.45}, {"member": "Y", "note": "HSE06's value rests on elemental Y, and a hybrid is poorly suited to a metal with partly filled d bands.", "r²SCAN+rVV10": -3.35, "HSE06": -3.46, "rev-vdW-DF2": -2.8}, {"member": "Zr", "note": "HSE06's value rests on elemental Zr, and a hybrid is poorly suited to a metal with partly filled d bands.", "r²SCAN+rVV10": -1.97, "HSE06": -2.1, "rev-vdW-DF2": -1.5}, {"member": "Nb", "note": "The charge in mid-gap is +1 in r²SCAN+rVV10, 0 in HSE06, +2 in rev-vdW-DF2. HSE06's value rests on elemental Nb, and a hybrid is poorly suited to a metal with partly filled d bands.", "r²SCAN+rVV10": 0.26, "HSE06": 0.02, "rev-vdW-DF2": 0.6}, {"member": "Mo", "note": "HSE06's value rests on elemental Mo, and a hybrid is poorly suited to a metal with partly filled d bands.", "r²SCAN+rVV10": 0.94, "HSE06": 0.58, "rev-vdW-DF2": 1.59}, {"member": "Ru", "note": "HSE06's value rests on elemental Ru, and a hybrid is poorly suited to a metal with partly filled d bands.", "r²SCAN+rVV10": 1.4, "HSE06": 0.72, "rev-vdW-DF2": 1.55}, {"member": "Rh", "note": "HSE06's value rests on elemental Rh, and a hybrid is poorly suited to a metal with partly filled d bands.", "r²SCAN+rVV10": 0.46, "HSE06": -0.19, "rev-vdW-DF2": 0.57}, {"member": "Pd", "note": "The charge in mid-gap is 0 in r²SCAN+rVV10, −1 in HSE06, 0 in rev-vdW-DF2. HSE06's value rests on elemental Pd, and a hybrid is poorly suited to a metal with partly filled d bands.", "r²SCAN+rVV10": 0.99, "HSE06": 0.58, "rev-vdW-DF2": 0.96}, {"member": "Ag", "r²SCAN+rVV10": 0.93, "rev-vdW-DF2": 1.02}, {"member": "Cd", "r²SCAN+rVV10": -0.09, "HSE06": -0.16, "rev-vdW-DF2": 0.11}, {"member": "In", "r²SCAN+rVV10": -0.18, "HSE06": -0.15, "rev-vdW-DF2": 0.07}, {"member": "Sn", "r²SCAN+rVV10": 0.16, "HSE06": 0.14, "rev-vdW-DF2": 0.04}, {"member": "Sb", "r²SCAN+rVV10": 0.35, "HSE06": 0.33, "rev-vdW-DF2": 0.28}, {"member": "Ba", "r²SCAN+rVV10": -2.75, "HSE06": -2.69, "rev-vdW-DF2": -2.35}, {"member": "La", "note": "HSE06's value rests on elemental La, and a hybrid is poorly suited to a metal with partly filled d bands.", "r²SCAN+rVV10": -3.46, "HSE06": -3.55, "rev-vdW-DF2": -2.89}, {"member": "Ce", "note": "HSE06's value rests on elemental Ce, and a hybrid is poorly suited to a metal with partly filled d bands.", "r²SCAN+rVV10": -3.26, "HSE06": -4.21, "rev-vdW-DF2": -2.34}, {"member": "Gd", "note": "The 4f electrons of Gd are held in the core, in the metal too, which may move all these values alike by some tenths of an eV. Its 4f electrons are held in the core.", "r²SCAN+rVV10": -3.29, "HSE06": -3.42, "rev-vdW-DF2": -2.69}, {"member": "Er", "note": "The 4f electrons of Er are held in the core, in the metal too, which may move all these values alike by some tenths of an eV. Its 4f electrons are held in the core.", "r²SCAN+rVV10": -3.19, "HSE06": -3.32, "rev-vdW-DF2": -2.6}, {"member": "Hf", "note": "HSE06's value rests on elemental Hf, and a hybrid is poorly suited to a metal with partly filled d bands.", "r²SCAN+rVV10": -1.72, "HSE06": -1.94, "rev-vdW-DF2": -1.28}, {"member": "Ta", "note": "HSE06's value rests on elemental Ta, and a hybrid is poorly suited to a metal with partly filled d bands.", "r²SCAN+rVV10": 0.51, "HSE06": 0.29, "rev-vdW-DF2": 0.78}, {"member": "W", "note": "HSE06's value rests on elemental W, and a hybrid is poorly suited to a metal with partly filled d bands.", "r²SCAN+rVV10": 2.09, "HSE06": 1.76, "rev-vdW-DF2": 2.51}, {"member": "Re", "note": "HSE06's value rests on elemental Re, and a hybrid is poorly suited to a metal with partly filled d bands.", "r²SCAN+rVV10": 2.24, "HSE06": 1.84, "rev-vdW-DF2": 2.62}, {"member": "Ir", "note": "HSE06's value rests on elemental Ir, and a hybrid is poorly suited to a metal with partly filled d bands.", "r²SCAN+rVV10": 0.93, "HSE06": 0.36, "rev-vdW-DF2": 1.07}, {"member": "Pt", "note": "HSE06's value rests on elemental Pt, and a hybrid is poorly suited to a metal with partly filled d bands.", "r²SCAN+rVV10": 0.79, "HSE06": 0.38, "rev-vdW-DF2": 0.81}, {"member": "Au", "r²SCAN+rVV10": 1.14, "rev-vdW-DF2": 1.22}, {"member": "Pb", "r²SCAN+rVV10": -0.19, "HSE06": -0.18, "rev-vdW-DF2": -0.07}], "agreement": {"margin": 0.1, "all methods": {"on_each_member's_sign": {"agree": 39, "disagree": 5, "too_close_to_tell": 6}, "on_each_pair's_order": {"agree": 1045, "disagree": 84, "too_close_to_tell": 96}}, "rev-vdW-DF2 against r²SCAN+rVV10": {"on_each_member's_sign": {"agree": 42, "disagree": 2, "too_close_to_tell": 6}, "on_each_pair's_order": {"agree": 1094, "disagree": 34, "too_close_to_tell": 97}, "mean_difference": 0.255, "mean_absolute_difference_as_percent_of_the_mean_size": 22.5, "mean_absolute_difference_in_changes_between_members_as_percent_of_their_mean_size": 16.3}, "HSE06 against r²SCAN+rVV10": {"on_each_member's_sign": {"agree": 39, "disagree": 1, "too_close_to_tell": 4}, "on_each_pair's_order": {"agree": 849, "disagree": 28, "too_close_to_tell": 69}, "mean_difference": -0.228, "mean_absolute_difference_as_percent_of_the_mean_size": 17.6, "mean_absolute_difference_in_changes_between_members_as_percent_of_their_mean_size": 14.6}}}, {"quantity": "its charge with the Fermi level in mid-gap", "methods_and_checks": ["Each member is one guest atom in a supercell at one k-point, corrected for the cell's size, and usually by a larger cell in r²SCAN, which in narrow gaps has four. With VASP its structures were searched for in PBEsol and relaxed in r²SCAN, with rVV10 where that is named. The hybrids HSE06 and DD-RSH-CAM, in our DFT code, start mainly from those and from each other's, and r²SCAN's levels are set against HSE06's band edges, so the three aren't independent. Spin–orbit coupling is left out. Where an element has several sites, members may be on different ones. A value that isn't settled is left out, and the members' own records have further doubts. On 104 measured levels r²SCAN was 14% of the gap off on average, which passed our mark. It missed on 3d metals on a site and in Ge. On 105 measured levels HSE06 was 13% of the gap off on average, which passed our mark. It missed on 3d metals on a site, on interstitials and in Ge. On 98 measured levels DD-RSH-CAM was 16% of the gap off on average, which passed our mark. It missed on 3d metals on a site, on interstitials, in Ge, on single acceptors, on interstitial hydrogen and on 3d metals. The tests of the method as it's run here weren't blind: the calculation, and our rules for which values count, were refined after results on those cases had been seen, though nothing was fitted to them. In earlier blind tests against measurement, all three passed our mark on hydrogen and missed it on single donors, and r²SCAN passed it on 3d metals and missed it on single acceptors. In the tallies, a charge of 0 or two equal charges count as too close to tell."], "members": [{"member": "Li", "r²SCAN+rVV10": -2.0, "DD-RSH-CAM": -2.0}, {"member": "Be", "r²SCAN+rVV10": -1.0, "HSE06": -1.0, "DD-RSH-CAM": -1.0}, {"member": "B", "r²SCAN+rVV10": 0.0, "HSE06": 0.0, "DD-RSH-CAM": 0.0}, {"member": "C", "r²SCAN+rVV10": 0.0, "HSE06": 0.0, "DD-RSH-CAM": 0.0}, {"member": "Na", "r²SCAN+rVV10": -2.0, "HSE06": -2.0, "DD-RSH-CAM": -2.0}, {"member": "Mg", "r²SCAN+rVV10": -1.0, "HSE06": -1.0, "DD-RSH-CAM": -1.0}, {"member": "Al", "r²SCAN+rVV10": 0.0, "HSE06": 0.0, "DD-RSH-CAM": 0.0}, {"member": "Si", "r²SCAN+rVV10": -1.0, "HSE06": -1.0, "DD-RSH-CAM": -1.0}, {"member": "P", "r²SCAN+rVV10": 0.0, "HSE06": 0.0, "DD-RSH-CAM": 0.0}, {"member": "K", "r²SCAN+rVV10": -2.0, "HSE06": -2.0, "DD-RSH-CAM": -2.0}, {"member": "Ca", "r²SCAN+rVV10": -1.0, "HSE06": -1.0, "DD-RSH-CAM": -1.0}, {"member": "Sc", "r²SCAN+rVV10": 0.0, "HSE06": 0.0, "DD-RSH-CAM": 0.0}, {"member": "Ti", "r²SCAN+rVV10": 1.0, "HSE06": 0.0, "DD-RSH-CAM": 0.0}, {"member": "V", "r²SCAN+rVV10": -1.0, "HSE06": -1.0}, {"member": "Cr", "r²SCAN+rVV10": 0.0, "HSE06": 0.0, "DD-RSH-CAM": -1.0}, {"member": "Mn", "r²SCAN+rVV10": -1.0}, {"member": "Fe", "r²SCAN+rVV10": -1.0, "HSE06": -1.0}, {"member": "Co", "r²SCAN+rVV10": -1.0}, {"member": "Ni", "r²SCAN+rVV10": -1.0}, {"member": "Cu", "r²SCAN+rVV10": -2.0, "HSE06": -2.0, "DD-RSH-CAM": -2.0}, {"member": "Zn", "r²SCAN+rVV10": -1.0, "HSE06": -1.0, "DD-RSH-CAM": -1.0}, {"member": "Ga", "r²SCAN+rVV10": 0.0, "HSE06": 0.0, "DD-RSH-CAM": 0.0}, {"member": "Ge", "r²SCAN+rVV10": -1.0, "HSE06": -1.0, "DD-RSH-CAM": -1.0}, {"member": "As", "r²SCAN+rVV10": 0.0, "HSE06": 0.0, "DD-RSH-CAM": 0.0}, {"member": "Sr", "r²SCAN+rVV10": -1.0, "HSE06": -1.0, "DD-RSH-CAM": -1.0}, {"member": "Y", "r²SCAN+rVV10": 0.0, "HSE06": 0.0, "DD-RSH-CAM": 0.0}, {"member": "Zr", "r²SCAN+rVV10": 1.0, "HSE06": 1.0, "DD-RSH-CAM": 1.0}, {"member": "Nb", "r²SCAN+rVV10": 1.0, "HSE06": 0.0, "DD-RSH-CAM": 0.0}, {"member": "Mo", "r²SCAN+rVV10": 0.0, "HSE06": 0.0, "DD-RSH-CAM": 0.0}, {"member": "Ru", "r²SCAN+rVV10": -1.0, "HSE06": -1.0, "DD-RSH-CAM": -1.0}, {"member": "Rh", "r²SCAN+rVV10": 0.0, "HSE06": 0.0, "DD-RSH-CAM": 0.0}, {"member": "Pd", "r²SCAN+rVV10": 0.0, "HSE06": -1.0, "DD-RSH-CAM": -1.0}, {"member": "Ag", "r²SCAN+rVV10": -2.0, "DD-RSH-CAM": -2.0}, {"member": "Cd", "r²SCAN+rVV10": -1.0, "HSE06": -1.0, "DD-RSH-CAM": -1.0}, {"member": "In", "r²SCAN+rVV10": 0.0, "HSE06": 0.0, "DD-RSH-CAM": 0.0}, {"member": "Sn", "r²SCAN+rVV10": -1.0, "HSE06": -1.0, "DD-RSH-CAM": -1.0}, {"member": "Sb", "r²SCAN+rVV10": 0.0, "HSE06": 0.0, "DD-RSH-CAM": 0.0}, {"member": "Ba", "r²SCAN+rVV10": -1.0, "HSE06": -1.0, "DD-RSH-CAM": -1.0}, {"member": "La", "r²SCAN+rVV10": 0.0, "HSE06": 0.0, "DD-RSH-CAM": 0.0}, {"member": "Ce", "r²SCAN+rVV10": 0.0, "HSE06": 0.0, "DD-RSH-CAM": 0.0}, {"member": "Gd", "note": "Its 4f electrons are held in the core.", "r²SCAN+rVV10": 0.0, "HSE06": 0.0, "DD-RSH-CAM": 0.0}, {"member": "Er", "note": "Its 4f electrons are held in the core.", "r²SCAN+rVV10": 0.0, "HSE06": 0.0, "DD-RSH-CAM": 0.0}, {"member": "Hf", "r²SCAN+rVV10": 1.0, "HSE06": 1.0, "DD-RSH-CAM": 1.0}, {"member": "Ta", "r²SCAN+rVV10": 2.0, "HSE06": 2.0, "DD-RSH-CAM": 2.0}, {"member": "W", "r²SCAN+rVV10": 0.0, "HSE06": 0.0, "DD-RSH-CAM": 0.0}, {"member": "Re", "r²SCAN+rVV10": 1.0, "HSE06": 1.0, "DD-RSH-CAM": 1.0}, {"member": "Ir", "r²SCAN+rVV10": 0.0, "HSE06": 0.0, "DD-RSH-CAM": 0.0}, {"member": "Pt", "r²SCAN+rVV10": 1.0, "HSE06": 1.0, "DD-RSH-CAM": 1.0}, {"member": "Au", "r²SCAN+rVV10": -2.0}, {"member": "Pb", "r²SCAN+rVV10": -1.0, "HSE06": -1.0, "DD-RSH-CAM": -1.0}], "agreement": {"all methods": {"on_each_member's_sign": {"agree": 24, "disagree": 0, "too_close_to_tell": 22}, "on_each_pair's_order": {"agree": 661, "disagree": 0, "too_close_to_tell": 370}}, "DD-RSH-CAM against r²SCAN+rVV10": {"on_each_member's_sign": {"agree": 22, "disagree": 0, "too_close_to_tell": 22}, "on_each_pair's_order": {"agree": 605, "disagree": 0, "too_close_to_tell": 341}, "mean_difference": -0.0909, "mean_absolute_difference_as_percent_of_the_mean_size": 13.3, "mean_absolute_difference_in_changes_between_members_as_percent_of_their_mean_size": 16.7}, "HSE06 against r²SCAN+rVV10": {"on_each_member's_sign": {"agree": 22, "disagree": 0, "too_close_to_tell": 22}, "on_each_pair's_order": {"agree": 595, "disagree": 0, "too_close_to_tell": 351}, "mean_difference": -0.0682, "mean_absolute_difference_as_percent_of_the_mean_size": 10.7, "mean_absolute_difference_in_changes_between_members_as_percent_of_their_mean_size": 13.9}}}, {"quantity": "the distance from the guest to its nearest atom at that charge, in Å", "methods_and_checks": ["It is VASP's, in the first supercell, after a search in PBEsol, and wasn't checked against measurement. Each functional relaxes from the last one's structure, and stops once it's predicted to gain under 8 meV more (16 in r²SCAN, after its first step), so distances may be a few hundredths of an Å off its own minimum, or still the last one's."], "members": [{"member": "Li", "r²SCAN+rVV10": 2.94}, {"member": "Be", "r²SCAN+rVV10": 2.41}, {"member": "B", "r²SCAN+rVV10": 2.19}, {"member": "C", "r²SCAN+rVV10": 2.11}, {"member": "Na", "r²SCAN+rVV10": 3.11}, {"member": "Mg", "r²SCAN+rVV10": 2.94}, {"member": "Al", "r²SCAN+rVV10": 2.78}, {"member": "Si", "r²SCAN+rVV10": 2.77}, {"member": "P", "r²SCAN+rVV10": 2.59}, {"member": "K", "r²SCAN+rVV10": 3.28}, {"member": "Ca", "r²SCAN+rVV10": 3.15}, {"member": "Sc", "r²SCAN+rVV10": 2.97}, {"member": "Ti", "r²SCAN+rVV10": 2.79}, {"member": "V", "r²SCAN+rVV10": 2.85}, {"member": "Cr", "r²SCAN+rVV10": 2.8}, {"member": "Mn", "r²SCAN+rVV10": 2.89}, {"member": "Fe", "r²SCAN+rVV10": 2.79}, {"member": "Co", "r²SCAN+rVV10": 2.78}, {"member": "Ni", "r²SCAN+rVV10": 2.73}, {"member": "Cu", "r²SCAN+rVV10": 2.52}, {"member": "Zn", "r²SCAN+rVV10": 2.6}, {"member": "Ga", "r²SCAN+rVV10": 2.69}, {"member": "Ge", "r²SCAN+rVV10": 2.88}, {"member": "As", "r²SCAN+rVV10": 2.77}, {"member": "Sr", "r²SCAN+rVV10": 3.25}, {"member": "Y", "r²SCAN+rVV10": 3.1}, {"member": "Zr", "r²SCAN+rVV10": 2.93}, {"member": "Nb", "r²SCAN+rVV10": 2.83}, {"member": "Mo", "r²SCAN+rVV10": 2.84}, {"member": "Ru", "r²SCAN+rVV10": 2.68}, {"member": "Rh", "r²SCAN+rVV10": 2.69}, {"member": "Pd", "r²SCAN+rVV10": 2.71}, {"member": "Ag", "r²SCAN+rVV10": 2.75}, {"member": "Cd", "r²SCAN+rVV10": 2.92}, {"member": "In", "r²SCAN+rVV10": 2.94}, {"member": "Sn", "r²SCAN+rVV10": 3.06}, {"member": "Sb", "r²SCAN+rVV10": 2.97}, {"member": "Ba", "r²SCAN+rVV10": 3.35}, {"member": "La", "r²SCAN+rVV10": 3.22}, {"member": "Ce", "r²SCAN+rVV10": 3.19}, {"member": "Gd", "note": "Its 4f electrons are held in the core.", "r²SCAN+rVV10": 3.12}, {"member": "Er", "note": "Its 4f electrons are held in the core.", "r²SCAN+rVV10": 3.05}, {"member": "Hf", "r²SCAN+rVV10": 2.91}, {"member": "Ta", "r²SCAN+rVV10": 2.76}, {"member": "W", "r²SCAN+rVV10": 2.81}, {"member": "Re", "r²SCAN+rVV10": 2.75}, {"member": "Ir", "r²SCAN+rVV10": 2.7}, {"member": "Pt", "r²SCAN+rVV10": 2.72}, {"member": "Au", "r²SCAN+rVV10": 2.65}, {"member": "Pb", "r²SCAN+rVV10": 3.13}]}]}